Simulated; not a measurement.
{"formula": "CeCo4B", "space_group": "P6/mmm", "property": "plasma frequency and Fermi velocity", "method": {"name": "r²SCAN", "program": "The DFT code and BoltzTraP2 26.3.1", "known_error": "In our tests on 28 metals, its plasma frequencies missed the measured ones by 13% in the median and were mostly too high, most of all in the magnets Fe and FeSn, at 1.7 and 2.6 times the measured."}, "notes": ["BoltzTraP2 interpolated the bands from 296 irreducible k-points. The sums over the Fermi surface are at 300 K, without spin–orbit coupling. The plasma frequency is Drude's, unscreened. All electrons are taken to have one mean free path λ, which isn't calculated. Correlations that make electrons heavier are left out.", "These are the figures of the magnetic order that is given, and can change much with that order.", "Where Ce's 4f states lie at the Fermi level, their correlation can make the real velocity and plasma frequency far lower.", "The remaining notes are on the crystal's structure and ground state.", "r²SCAN leaves the 4f electron of trivalent Ce at the Fermi level, which can make an insulator a metal. A partly filled 4f shell has several states in r²SCAN, and a calculation can end in one that is up to 0.1 eV per atom above the lowest. r²SCAN puts the magnetic metals Cr, Fe and Co too low in energy beside many of their compounds, so one that has been made can seem unstable, most of all where that element is among its competing phases.", "r²SCAN can give a metal moments that are too large, or that the real one lacks, and can choose the wrong order."], "values": {"plasma_frequency_eV": 2.95, "rms_fermi_velocity_1e5_m_per_s": 2.3, "resistivity_times_mean_free_path_1e-16_ohm_m2": 17.0, "lowest_plasma_frequency_eV": 2.35, "highest_plasma_frequency_eV": 3.88, "resistivity_times_mean_free_path_along_best_axis_1e-16_ohm_m2": 13.6, "resistivity_times_mean_free_path_along_worst_axis_1e-16_ohm_m2": 19.4, "spin_polarisation_of_current_percent": 57}, "structure": {"cell": {"a": 5.045, "c": 6.731}, "sites": [["Ce", "1a", 0, 0, 0], ["Ce", "1b", 0, 0, 0.5], ["Co", "2c", "1/3", "2/3", 0], ["Co", "6i", 0.5, 0, 0.2895], ["B", "2d", "1/3", "2/3", 0.5]], "relaxed_in": "r²SCAN", "starting_structure": "a measured one from the Crystallography Open Database"}, "ground_state": {"method": "r²SCAN", "program": "dft", "energy_above_hull_meV_per_atom": 40, "magnetic_order": "ferrimagnetic"}, "notes_on_the_results": {"notes": ["The plasma frequency is 2.35 eV in the ab plane and 3.88 along c, with a root mean square of 2.95.", "The resistivity times λ is 19.4 × 10⁻¹⁶ Ω m² in the ab plane and 13.6 along c, with a harmonic mean of 17.0.", "The mean plasma frequency is 2.62 eV for the majority spin and 1.37 eV for the minority spin, which add in squares. In these sums the two spins have 0.17 and 0.60 states per eV and atom, with root-mean-square velocities of 4.32 and 1.21 × 10⁵ m/s. With one relaxation time, the current's spin polarisation is 57%, in favour of the majority spin."]}, "run_times": {"this_property": ["r²SCAN single point with band energies, 5 runs (12 atoms, 800 k-points, spin-polarised): from 35 s (bands at 48 k-points) to 74 s (bands at 320 k-points) on 16 vCPUs (AMD EPYC), summing to 4.9 min.", "BoltzTraP2, band interpolation and Boltzmann transport, 3 runs (12 atoms, 22 bands): from 8 s (296 irreducible k-points) to 9 s (126 irreducible k-points) on 4 vCPUs (Intel Xeon), summing to 26 s.", "Together these used 80 vCPU-minutes."]}}